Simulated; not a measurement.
{"formula": "Y5ScS6", "space_group": "C2/m", "property": "Bader charges", "method": {"name": "r²SCAN, with Bader's analysis of the density", "program": "our DFT code", "known_error": "In our tests on over 100 crystals, our DFT code's and VASP's mean charges of an element differed by 0.01 e in the median, and by about 0.3 e at most, in perchlorates, where our DFT code's match a calculation with all the electrons."}, "notes": ["A Bader charge is not an oxidation state: in a salt it's usually smaller, and in an alloy it also counts how the atoms share the space.", "Our own script averages the atoms' charges, and gives any maximum of the density on a bond between two like atoms of a non-metal or metalloid to those atoms.", "Electrons between the atoms, as in an electride, count as an atom's unless the density has a maximum there."], "structure": {"cell": {"a": 6.706, "b": 11.611, "c": 6.718, "beta": 109.49}, "sites": [["Y", "2a", 0, 0, 0], ["Y", "4g", 0, 0.3301, 0], ["Y", "4h", 0, 0.1667, 0.5], ["Sc", "2d", 0, 0.5, 0.5], ["S", "4i", 0.2575, 0, 0.7465], ["S", "8j", 0.2434, 0.3378, 0.7436]], "relaxed_in": "r²SCAN", "starting_structure": "a calculated one from the Alexandria database"}, "values": {"mean_charges_e": {"Y": 1.73, "Sc": 1.62, "S": -1.71}, "mean_basin_volumes_Å3": {"Y": 15.1, "Sc": 11.5, "S": 26.6}}, "ground_state": {"method": "r²SCAN", "program": "our DFT code", "energy_above_hull_meV_per_atom": 14, "magnetic_order": "none"}, "run_times": {"this_property": ["Our DFT code, r²SCAN single point with Bader charges (12 atoms, 420 k-points): 14 s on 16 vCPUs (AMD EPYC)."]}}